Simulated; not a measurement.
{"formula": "AgTe", "space_group": "Pnma", "property": "relaxed structure and ground state", "method": {"name": "revPBE", "program": "dft", "in_general": "The crystal is relaxed with density functional theory in a plane-wave PAW code, using revPBE, a GGA functional, with spin. DFT starts from a learned potential's guess (PET-MAD or PET-OMat) where that lies near the starting structure, and from the starting structure too where the guess goes far. A few collinear magnetic orders are tried wherever a moment survives, and the relaxation keeps the starting symmetry unless such an order lowers it. All this is at 0 K, for perfectly ordered crystals, without zero-point energy, spin–orbit coupling, a Hubbard U or long-range dispersion forces.", "caveats": ["Spin–orbit coupling, which is left out, may narrow or close this gap. In our tests on 257 tellurides, pooled over methods from PBE and r²SCAN to hybrids and G₀W₀, it took 0.2 eV off the gap in the median, and up to 0.6."]}, "values": {"volume_Å3_per_atom": 28.56, "density_g_per_cm3": 6.85, "formation_energy_eV_per_atom": -0.059, "band_gap_eV": 0.39, "least_direct_gap_eV": 0.39, "magnetic_order": "none"}, "structure": {"cell": {"a": 20.526, "b": 9.004, "c": 4.945}, "sites": [["Ag", "4c", 0.0566, 0.25, 0.2227], ["Ag", "4c", 0.3336, 0.25, 0.2244], ["Ag", "8d", 0.0714, -0.0118, 0.5937], ["Te", "4c", 0.2373, 0.25, 0.8184], ["Te", "4c", 0.4819, 0.25, 0.7943], ["Te", "8d", 0.1545, 0.0202, 0.0489]], "relaxed_in": "revPBE", "starting_structure": "a measured one from the Crystallography Open Database", "before_relaxation": {"space_group": "Pnma", "cell": {"a": 20.1, "b": 8.882, "c": 4.614}, "sites": [["Ag", "4c", 0.0513, 0.25, 0.1669], ["Ag", "4c", 0.3442, 0.25, 0.2433], ["Ag", "8d", 0.0656, 0.0201, 0.6499], ["Te", "4c", 0.2368, 0.25, 0.851], ["Te", "4c", 0.4664, 0.25, 0.8417], ["Te", "8d", 0.1578, 0.0228, 0.0999]]}}, "measured": ["Measured at an unlisted temperature: a = 20.100 Å, b = 8.882 Å and c = 4.614 Å (Bindi et al., American Mineralogist 89, 1043, 2004; COD 9003495). The relaxed volume is 10.9% larger. In the measured cell, the relaxed fractional coordinates put the farthest atom 0.40 Å from its measured place. One Ag atom's 6 nearest Ag in the measured crystal lie at a mean of 3.22 Å, and in the relaxed one the same atoms lie at a mean of 3.48 Å. Either the calculation or the measurement may be at fault, since published coordinates are often much less sure than the cell."], "notes_on_the_results": {"notes": ["Relaxed AgTe: space group Pnma, 32 atoms in the primitive cell, 28.56 Å³ per atom, 6.85 g/cm³", "Neighbours: Ag1 has 4 Te (1 at 2.84, 1 at 2.98 and 2 at 3.01 Å) and 4 Ag (2 at 3.00 and 2 at 3.51 Å). Ag2 has 4 Te (1 at 2.82, 2 at 2.92 and 1 at 3.54 Å) and 2 Ag at 2.97 Å [AgTe₄, all to one side, with angles of 66, 102, 113 and 117°; 1 more Te at 3.71 Å]. Ag3 has 4 Te at 2.83 to 3.20 Å and 4 Ag (3 at 2.97 to 3.08 and 1 at 3.51 Å). Te1 has 2 Ag at 2.82 and 3.54 Å and 2 Te at 2.91 Å. Te2 has 6 Ag at 2.83 to 3.04 Å. Te3 has 4 Ag at 2.84 to 3.20 Å and 1 Te at 2.91 Å.", "DFT ends in this structure from a learned potential's guess, which lay near the starting structure.", "Formation energy: −0.059 eV per atom, from fcc Ag (space group Fm-3m) and trigonal Te (space group P3_121).", "Magnetism: no moments survive from a start with parallel spins.", "Band gap (revPBE): 0.39 eV, direct, at Γ. Spin–orbit coupling, which is left out, may narrow or close this gap. In our tests on 257 tellurides, pooled over methods from PBE and r²SCAN to hybrids and G₀W₀, it took 0.2 eV off the gap in the median, and up to 0.6."]}, "run_times": {"this_calculation": ["The learned potential PET-MAD, first guess at the structure, which DFT may not use (32 atoms): 17 s on 4 vCPUs (Intel Xeon).", "revPBE single point, 4 runs (32 atoms): from 29 s (18 k-points, light settings) to 69 s (12 k-points, spin-polarised) on 4 vCPUs (Intel Xeon), summing to 3.4 min.", "revPBE single point (32 atoms, 64 k-points): 21 s on 16 vCPUs (AMD EPYC).", "revPBE relaxation (32 atoms, 24 k-points, 9 steps): 43 s on 16 vCPUs (AMD EPYC).", "revPBE single point with band energies, 2 runs (32 atoms, 30 k-points): 16 s (bands at 16 k-points) and 46 s (bands at 57 k-points) on 16 vCPUs (AMD EPYC).", "Together these used 48 vCPU-minutes."]}}